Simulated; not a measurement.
{"property": "capture of carriers at a defect's level", "host": "hafnon, HfSiO₄", "formula": "HfSiO4", "space_group": "I4_1/amd", "defect": "Ge on a site of Hf", "symbol": "Ge_Hf", "level": "(+1/0)", "series": ["Capture at the levels of Ge_Hf in hafnon, HfSiO₄", "Capture at the (+1/0) level of Ge_Hf in hafnon, HfSiO₄, alone and with a neighbouring defect", "Capture at the (+1/0) level of defects on a site of Hf in hafnon, HfSiO₄", "Capture at the (+1/0) level of Ge on a cation's site, in several hosts"], "method": "Every value is calculated by DFT, and not measured, in our plane-wave PAW DFT code. Each is under its method's name: the screened hybrid HSE06; DD-r²SCAN, which is r²SCAN with a share of 1/ε∞ = 0.269 of unscreened exact exchange; the middle-range hybrid HISS; or plain r²SCAN, whose gap is too narrow. The cell has 180 sites, on r²SCAN's lattice, with one mean-value k-point and smooth cutoffs centred on 510 eV (HSE06 and HISS) and 540 eV (DD-r²SCAN and r²SCAN). Each charge's start came from a search of many sites, shapes and spins in r²SCAN and HSE06. HSE06 relaxed those starts. To find two states that a downhill path joins, one charge's structure is then given the other charge and relaxed. Each method relaxed both states at those spins, and followed each along the line through the minima, with closed shells kept unpolarised. Lower electronic states were searched for at both minima's structures, and not at the other points. The points take a looser SCF tolerance than the default, which moved a test's energy by under 0.2 meV. Where the carrier leaves its orbital on the defect, the difference of the two curves is extended as a straight line. Levels have Kumagai and Oba's correction (Phys. Rev. B 89, 195205), and count from that method's own band edges. The ions beyond the cell are added, as a second vibration that a point charge displaces, to the relaxation energies, Huang–Rhys factors, light, barriers and cross-sections. Cross-sections follow Alkauskas, Yan and Van de Walle (Phys. Rev. B 90, 075202), on each method's anharmonic curves. All take HSE06's electron–phonon coupling with the bands within 26 meV of the edge, uncorrected for the cell's charge, and a point charge's Sommerfeld factor at HSE06's harmonic mean mass. That analysis is by our own code. There is no spin–orbit coupling, dispersion term, vibrational entropy or narrowing of the gap by vibrations.", "lab_check": {"result": "This kind missed most of the marks that were set before it was compared with measurements. Only its levels passed. The figures are HSE06's, mostly for Si, Ge and GaN, and no gate oxide or silicon nitride was checked.", "levels": "Passed in HSE06 and DD-r²SCAN, and missed in the other two. 55 of 57 were found, and missed by 0.13 eV on average (10% of the gap), and by up to 0.67. DD-r²SCAN's missed by 0.13, HISS's by 0.18 and r²SCAN's by 0.28. Differences within a host missed by 0.14 eV, which is 90% of their mean size, though those over 0.2 eV had the right sign in 93% of pairs. The only three in oxides (Ga₂O₃ and ZnO) were all about 0.4 eV too shallow (34 to 71% of their depth). HSE06's gaps of GaN and AlN are 8% too narrow, and the other hybrids' 5 to 16% too wide. Oxides' gaps may be further off.", "relaxation_energies": "Missed. 20 were too large by 0.17 eV on average (53% of the measured mean), as an offset and not a factor, and the other hybrids' were larger still. In GaN about 0.07 eV of that comes from how the measured ones are defined. Changes within a host were good to 28%, and those over 0.1 eV had the right sign in 96% of pairs. Ten phonon energies were 37% too low, largely as they leave out the ions beyond the cell.", "light": "Missed. All 16 energies were too low, by 0.45 eV on average (17%; DD-r²SCAN's missed by 12% and HISS's by 11%) and by up to 1.3 in ZnO, though changes over 0.2 eV within a host all had the right sign. Ten widths in GaN were within 11% on average, but their order was unreliable.", "cross_sections": "Missed badly. 30 of 44 got a value. The 16 that release under three times their relaxation energy were off by a median factor of 10, and by up to 10⁵. The other 14 were off by a median factor of about 6,000, and by up to 10¹⁰ or more, nearly all too low, as were all 7 at attractive centres.", "barriers": "Missed. The cross-sections' own had a value for only 11, which missed by 0.02 eV on average, or as much as their size. Of the 16 classical barriers on the curves, 8 were under 0.1 eV, and the rest were 0.12 to 2.3 eV. So a high barrier or a small cross-section here doesn't show that the real capture is slow."}, "known_error": "A random sample, of 69 levels of 25 defects, was repeated in HSE06 in a cell about twice as large, at one k-point. In gaps over 2 eV the levels moved by 0.3% of the gap on average, the relaxation energies by 1.5% of their mean and the barriers by 5% of theirs. In narrower gaps those were 1.3%, 7% and 27%, the last mostly in a few cases. Cross-sections typically moved under twofold, but at worst by over 10⁵ (in Ge). By the later, fuller set of those repeats, about one in nine distances between the minima, and one in seven Huang–Rhys factors, moved by 10% or more. Searching 26 crossings in all coordinates changed their barriers by about 20% of their mean, and lowered 5 by over 0.1 eV. In a small cell, VASP's HSE06 repeated 172 sums of the two relaxation energies to 0.3% of their mean in the wider gaps, and to 0.5% in the narrower. In one more it ended in another electronic state, and was 55% higher. A barrier that rests on an extended curve is rough. Searching 47 defects again, with three times the random moves, found a state that was over 0.1 eV lower at 5 of their 154 stable charges (3%), all in oxides.", "definitions": "Q is the mass-weighted distance along the straight line from the higher charge's minimum (x = 0) to the lower's (x = 1). A charge's relaxation energy is its energy at the other's structure above its own minimum. Its phonon energy is from the cell's curvature along Q about that minimum, and its Huang–Rhys factor counts the phonons in its relaxation. A barrier on the curves is the least classical energy at which the two states meet, with the carrier at its band's edge. Tunnelling or a crossing off the line can make a real activation energy far lower, and a repulsive centre's field adds to it. Marcus's is (released − λ)²/4λ, for the mean relaxation energy λ, where the two are within twofold. A capture is inverted if it releases more than the final charge's relaxation energy. Light's energies are vertical ones, between the level and that band's edge. They're given where they lie in the gap and both charges keep the carrier on the defect, and don't show that it glows. A width is at half height, for a Gaussian. It takes one vibration along the line for all those in the cell, and so is narrower than they would give wherever soft and stiff ones both take part. A cross-section is for direct capture by many phonons alone, into one final structure, and is the coefficient over √(3kT/m), with the density-of-states mass. It leaves out capture through excited or hydrogen-like states, other vibrations, Auger capture and light, so a real one can be far larger. The carrier is taken to be in its band, though many oxides trap holes by themselves. A host's atom between the sites, with an empty site beside it, has sometimes just swung aside by about 1 Å, with its bonds whole. A small v is a vacancy.", "notes_with_values_in_HSE06_unless_they_name_another_method": ["Some of these results are doubtful; see the notes after them."], "band_gap_eV": {"HSE06": 7.24, "DD-r²SCAN": 8.59, "HISS": 8.21, "r²SCAN": 5.99}, "level_above_valence_band_eV": {"HSE06": 0.52, "DD-r²SCAN": 1.29, "HISS": 1.06, "r²SCAN": -0.05}, "distance_between_the_minima_u½Å": {"HSE06": 2.59, "DD-r²SCAN": 2.77, "HISS": 2.8, "r²SCAN": 1.74}, "longest_move_of_an_atom_Å": {"HSE06": 0.18, "DD-r²SCAN": 0.15, "HISS": 0.16, "r²SCAN": 0.08}, "part_of_each_relaxation_energy_from_ions_beyond_the_cell_eV": 0.31, "states": [{"charge": 1, "net_spin_μB": 1, "structure_in_HSE06": "One Ge lies 0.39 Å from an 8-fold site of Hf, with 6 O at 1.88 to 2.01 Å.", "relaxation_is_a_rough_one_from_an_extended_curve_in": "HSE06 and r²SCAN", "relaxation_energy_eV": {"HSE06": 0.9, "DD-r²SCAN": 1.12, "HISS": 1.21, "r²SCAN": 0.58}, "phonon_energy_meV": {"HSE06": 31, "DD-r²SCAN": 33, "HISS": 33, "r²SCAN": 25}, "Huang_Rhys_factor": {"HSE06": 23.0, "DD-r²SCAN": 28.0, "HISS": 30.0, "r²SCAN": 14.0}}, {"charge": 0, "net_spin_μB": 0, "structure_in_HSE06": "One Ge lies 0.32 Å from an 8-fold site of Hf, with 6 O at 1.91 to 2.01 Å.", "relaxation_energy_eV": {"HSE06": 1.3, "DD-r²SCAN": 1.48, "HISS": 1.54, "r²SCAN": 0.66}, "phonon_energy_meV": {"HSE06": 36, "DD-r²SCAN": 37, "HISS": 38, "r²SCAN": 31}, "Huang_Rhys_factor": {"HSE06": 31.0, "DD-r²SCAN": 35.0, "HISS": 36.0, "r²SCAN": 14.0}}], "electron_capture": {"reaction": "Ge_Hf(+1) + e⁻ → Ge_Hf(0)", "centre": "attractive", "energy_released_eV": {"HSE06": 6.73, "DD-r²SCAN": 7.3, "HISS": 7.14, "r²SCAN": 6.04}, "barrier_on_the_curves_eV": {"HSE06": "over 2.5", "DD-r²SCAN": "over 2.5", "HISS": "over 2.5", "r²SCAN": "over 2.5"}, "Marcus's_barrier_eV": {"HSE06": "over 2.5", "DD-r²SCAN": "over 2.5", "HISS": "over 2.5", "r²SCAN": "over 2.5"}, "emitted_light_eV": {"HSE06": 5.43, "DD-r²SCAN": 5.82, "HISS": 5.6, "r²SCAN": 5.38}, "its_width_at_0_K_eV": {"HSE06": 0.61, "DD-r²SCAN": 0.63, "HISS": 0.64, "r²SCAN": 0.48}, "absorbed_light_that_frees_the_carrier_eV": {"DD-r²SCAN": 8.41}, "doubts_on_the_cross_section": "In HSE06 the capture releases over three times its relaxation energy, where one vibration gives far too little, and other routes usually take over. An attractive centre often captures much faster through its hydrogen-like states.", "direct_multiphonon_cross_section_at_300_K_cm²": {"HSE06": "under 1e-24", "DD-r²SCAN": "under 1e-24", "HISS": "under 1e-24", "r²SCAN": "under 1e-24"}, "in_HSE06": {"coupling_eV_per_u½Å": 0.007, "coupling_taken_at": "Ge_Hf(+1)", "Sommerfeld_factor_at_300_K": 23.0}}, "hole_capture": {"reaction": "Ge_Hf(0) + h⁺ → Ge_Hf(+1)", "centre": "neutral", "energy_released_eV": {"HSE06": 0.52, "DD-r²SCAN": 1.29, "HISS": 1.06, "r²SCAN": -0.05}, "barrier_rests_on_an_extended_curve_in": "HSE06 and r²SCAN", "barrier_on_the_curves_eV": {"HSE06": 0.05, "DD-r²SCAN": 0.01, "HISS": 0.01}, "Marcus's_barrier_eV": {"HSE06": 0.08, "DD-r²SCAN": 0.0, "HISS": 0.02, "r²SCAN": 0.18}, "emitted_light_eV": {"DD-r²SCAN": 0.17}, "absorbed_light_that_frees_the_carrier_eV": {"HSE06": 1.81, "DD-r²SCAN": 2.77, "HISS": 2.61, "r²SCAN": 0.61}, "doubts_on_the_cross_section": "The coupling along the line is very weak, as it is where symmetry forbids it, so other vibrations, or a band just past the edge, may carry the capture.", "direct_multiphonon_cross_section_at_300_K_cm²": {"HSE06": 3e-18, "DD-r²SCAN": 1.5e-17, "HISS": 1.7e-17, "r²SCAN": 7.8e-21}, "its_range_among_the_hybrids_in_decades": 0.8, "in_HSE06": {"coupling_eV_per_u½Å": 0.0007, "coupling_taken_at": "Ge_Hf(+1)", "Sommerfeld_factor_at_300_K": 1.0, "coefficient_at_300_K_cm³_per_s": 1.9e-11, "cross_section_cm²": {"150 K": 3.5e-18, "450 K": 2.9e-18}, "its_activation_energy_near_300_K_eV": 0.0}}, "agreement_between_methods": {"the_level_lies": {"in the gap's lower half": "HSE06, DD-r²SCAN and HISS", "outside the gap": "r²SCAN"}, "the_lower_barrier_on_the_curves_is": {"the hole's": "HSE06, DD-r²SCAN, HISS and r²SCAN"}, "the_electron's_capture_is": {"inverted": "HSE06, DD-r²SCAN, HISS and r²SCAN"}, "the_hole's_capture_is": {"not inverted": "HSE06, HISS and r²SCAN", "inverted": "DD-r²SCAN"}, "range_of_λ_among_the_hybrids_as_percent_of_its_mean": 22}, "atoms_in_HSE06": {"orbital_that_takes_the_carrier": "By Löwdin's projections at x = 0.5 and one k-point, which can make like atoms differ, it has 53% on O8 (mostly p), 14% on O7 (mostly p), 8% on O11 (mostly p) and 5% on O10 (mostly p), and 4% on the half of the atoms that is furthest from the defect.", "bonds_and_near_distances_that_change_most_Å_from_+1_to_0": ["Hf3–O8 2.161 → 2.019", "Hf3–O12 2.062 → 2.156", "Hf3–O9 2.171 → 2.255", "Si2–O8 1.668 → 1.594", "Hf1–O6 2.399 → 2.335", "Hf2–O7 2.082 → 2.019"], "columns": "atom | place at x = 0, in Å from the defect's middle | move to x = 1, in Å | moments at x = 0 and 1, in μB | Bader charges likewise", "nearest_atoms": ["Ge1 | 0.00 0.00 0.00 | 0.04 0.01 -0.07 | 0.00 0.00 | 2.61 2.61", "O1 | -1.88 0.01 0.04 | 0.02 0.00 -0.01 | 0.00 0.00 | -1.49 -1.49", "O2 | 1.93 0.01 -0.02 | 0.01 0.00 0.05 | 0.02 0.00 | -1.48 -1.49", "O3 | 0.04 -1.17 1.57 | 0.00 0.00 -0.01 | 0.00 0.00 | -1.51 -1.52", "O4 | 0.03 1.19 1.56 | 0.01 0.00 -0.01 | 0.00 0.00 | -1.51 -1.52", "O5 | 0.04 -1.86 -0.76 | 0.00 -0.01 0.00 | 0.00 0.00 | -1.49 -1.49", "O6 | 0.06 1.85 -0.79 | -0.02 0.04 0.03 | 0.01 0.00 | -1.49 -1.49", "Si1 | 0.03 0.01 2.69 | 0.01 0.00 -0.02 | 0.00 0.00 | 3.31 3.31", "O7 | -1.20 0.01 -2.41 | -0.04 0.00 -0.04 | 0.07 0.00 | -1.51 -1.53", "O8 | 1.34 -0.11 -2.58 | -0.03 0.12 0.13 | 0.68 0.00 | -1.01 -1.53", "Hf1 | 0.03 3.30 1.12 | 0.00 -0.01 -0.01 | 0.00 0.00 | 2.85 2.84", "Si2 | -0.06 0.00 -3.48 | 0.09 0.01 0.08 | 0.02 0.00 | 3.31 3.31", "Hf2 | -3.22 0.01 -1.91 | 0.03 0.00 -0.01 | 0.00 0.00 | 2.86 2.85", "Hf3 | 3.39 0.02 -1.90 | -0.12 -0.01 -0.03 | 0.00 0.00 | 2.85 2.85", "O9 | 4.42 0.01 0.02 | 0.00 -0.01 0.00 | 0.00 0.00 | -1.54 -1.54", "O10 | 0.02 -1.21 -4.54 | 0.02 0.01 0.03 | 0.04 0.00 | -1.51 -1.52", "O11 | 3.29 -1.18 -3.79 | 0.09 -0.03 -0.03 | 0.10 0.00 | -1.47 -1.54", "O12 | 5.41 0.01 -2.29 | -0.02 0.01 0.00 | 0.00 0.00 | -1.52 -1.54"]}, "curves_in_HSE06": {"columns": "x | Q in u½Å | the cell's energy in eV above its own minimum, of Ge_Hf(+1) | of Ge_Hf(0). Brackets mark a point that the curve leaves out, as one charge's electrons are changing their state there or before it, and a dash one that wasn't obtained.", "points": ["-1.75 | -4.54 | 2.603 | 7.057", "-1.30 | -3.36 | 1.404 | 4.989", "-0.86 | -2.23 | 0.609 | 3.333", "-0.45 | -1.16 | 0.160 | 2.048", "0.00 | 0.00 | 0.000 | 0.991", "0.25 | 0.65 | 0.045 | 0.562", "0.50 | 1.29 | 0.167 | 0.252", "0.75 | 1.94 | 0.340 | 0.063", "1.00 | 2.59 | (0.535) | 0.000", "1.37 | 3.55 | (0.789) | 0.143", "1.76 | 4.56 | – | 0.603", "2.16 | 5.59 | – | 1.401", "2.57 | 6.66 | – | 2.599"]}, "host_crystal": {"primitive_cell_Å": ["3.2906 3.2906 2.9854", "-3.2906 -3.2906 2.9854", "3.2906 -3.2906 -2.9854"], "supercell_matrix": [[3, 1, 1], [-1, 0, 2], [-2, -3, -2]], "nearest_image_Å": 13.7, "means_over_directions_in_r²SCAN": {"optical_permittivity": 3.72, "static_permittivity": 11.6, "mean_longitudinal_optical_phonon_meV": 95}, "masses_of_one_band_and_valley_in_HSE06": {"electron": {"density_of_states": 6.1, "harmonic_mean": 2.6}, "hole": {"density_of_states": 3.6, "harmonic_mean": 2.3}}}, "notes_on_the_results": {"notes_with_values_in_HSE06_unless_they_name_another_method": ["In DD-r²SCAN the carrier moves to other atoms on the way to the valence band, and the curves follow it. Its first orbital might give a lower barrier.", "In r²SCAN the level lies outside the gap, so one of the two charges would give up its carrier to a band."]}, "run_times": ["HSE06 relaxation and search for lower electronic states in our DFT code, 3 runs (180 atoms): 29 to 40 s each on one H100.", "HSE06 in our DFT code: both charges' relaxations, the points of both curves, and the searches for lower electronic states (180 atoms): 265 s on one H100.", "HSE06 relaxation of the perfect supercell, and band edges in the primitive cell, in our DFT code (180 atoms): 23 s on one H200.", "HSE06 electron–phonon couplings with the band edges in our DFT code (180 atoms): 281 s on one H100.", "DD-r²SCAN in our DFT code: both charges' relaxations, the points of both curves, and the searches for lower electronic states (180 atoms): 435 s on one H100.", "DD-r²SCAN relaxation of the perfect supercell, and band edges in the primitive cell, in our DFT code (180 atoms): 21 s on one H200.", "HISS in our DFT code: both charges' relaxations, the points of both curves, and the searches for lower electronic states (180 atoms): 372 s on one H100.", "HISS relaxation of the perfect supercell, and band edges in the primitive cell, in our DFT code (180 atoms): 57 s on one H200.", "r²SCAN in our DFT code: both charges' relaxations, the points of both curves, and the searches for lower electronic states (180 atoms): 1,235 s on 32 vCPUs (AMD EPYC 9755).", "r²SCAN relaxation of the perfect supercell, and band edges in the primitive cell, in our DFT code (180 atoms): 29 s on 32 vCPUs (AMD EPYC)."]}